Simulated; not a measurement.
{"material": "amorphous SiO₂/largely crystalline HfO₂ with an oxide layer of 50% Mg and 50% W", "family": "dipole layers between amorphous silica and largely crystalline hafnia", "design": {"dopant": "Mg", "codopant": "W", "share": 50}, "added_cations_1e14_per_cm2": {"Mg": 3.63, "W": 3.63}, "method": "Learned potentials made this structure. NEP89 quenched the two films, and PET-MAD relaxed them, and then, with every mass set to 25 u, melted the middle of the stack at 5000 K, held it at 3200 K for 4.5 ps, cooled it to 1400 K in 9 ps and then to 100 K, and relaxed it. r²SCAN at 500 eV (PAW, Γ point, dipole correction) then relaxed it for up to 12 steps, towards 0.12 eV/Å. Atoms tagged 0 stayed where the potentials put them, and those tagged 2 moved as one body. The undoped stacks' and crystalline oxides' values were calculated beforehand in the DFT code, with the same PAW files. A threshold shift is the vacuum step of a blank, which is the same stack with a layer of HfO₂, less this stack's.", "check_against_measurements": "This method missed its check: for six elements, differences between mean shifts were 0.32 V off, where 0.25 was allowed and predicting no change gives 0.44. That supports a large change's direction, and not its size. The other quantities are unchecked. No measured shift was compared for W.", "limits": "There is no silicon channel, gate metal or fixed charge, and the layer was put at the interface by hand. The potentials have no explicit long-range electrostatics. PET-MAD's energies favour large dipoles more than r²SCAN's do, so it probably exaggerates differences between layers. The slab's free faces can set its gap. The melt's height is fixed by an assumed volume for each oxide, which the added thickness mostly repeats.", "note": "This is one small glass. Its step scatters from glass to glass by 0.6 to 1.2 V, depending on the layer, so only the mean of many is a prediction. A state's shares are as the DFT code divides it among the atoms, and another division would give other shares.", "zero_of_the_shifts": "The blank only adds HfO₂ to HfO₂, which should shift nothing, yet its vacuum step lies 0.26 ± 0.05 V from that of the stack with no layer, for an unknown cause. So the zero of these shifts is unsure by about that much, and those from the blank were mostly more negative than the measured ones. This layer's mean shift is negative from the blank and positive from the stack with no layer, so the calculation doesn't show which way it moves a threshold.", "threshold_shift_of_all_cells_V": {"mean": -0.218, "standard_error": 0.084, "cells": 128, "mean_from_the_stack_with_no_layer": 0.047}, "r2SCAN": {"vacuum_step_hafnia_less_silica_eV": -1.07, "slab_gap_eV": 3.636, "highest_filled_state_shares": {"Si": 0.0, "O": 0.95, "Hf": 0.04, "Mg": 0.0, "W": 0.01}, "lowest_empty_state_shares": {"Si": 0.02, "O": 0.42, "Hf": 0.01, "Mg": 0.0, "W": 0.55}, "threshold_shift_V": -0.905, "largest_force_left_eV_per_angstrom": 0.118, "dopants": {"Mg": {"effective_coordination_number": 3.85, "oxygen_bond_angstrom": 1.984, "share_of_its_oxygens_on_Si": 0.27, "share_of_its_oxygens_on_Hf": 0.53}, "W": {"effective_coordination_number": 4.06, "oxygen_bond_angstrom": 1.806, "share_of_its_oxygens_on_Si": 0.22, "share_of_its_oxygens_on_Hf": 0.39}}, "Si_O_Si_bridges": 44, "oxygens_on_one_Si": 8, "O_O_bonds": 0}, "structure_from_the_learned_potentials": {"cell_angstrom": [10.5, 10.5, 30.0], "elements": "Si Si O O O Si O Si Si O O Si O O Si O O O O O O Si O O Si Si Si Si O O O Si O O O O Si O Si O O O O O Si O O O Si O O Si O Si O O Si O O O Si O Si O O O O O Si O Si O O O O Hf O Hf O Hf O O Hf O Hf Hf O O Hf O O O Hf O Hf O Hf O O O Hf O Hf O Hf Hf O Hf O O O O O O O O O O O O Hf O O O O Hf Hf O O Hf O O O Hf Hf Hf O Hf O O Hf O O O O O O O O O Mg W Mg O O O O Mg W O O O O W O O Mg W", "tags": "011011000100011110110110101111011001110111111100100100111010000011000100212111112222122221121212211111221112212111212121221212121222212221112211111111111111111111111111", "positions_angstrom": [[5.265, 9.789, 6.491], [7.578, 5.749, 9.577], [1.275, 6.178, 13.622], [4.364, 3.748, 6.896], [8.636, 5.148, 10.69], [1.969, 5.604, 12.284], [2.082, 4.79, 7.547], [4.171, 7.804, 8.505], [0.012, 1.104, 7.218], [1.924, 9.872, 17.274], [4.382, 6.175, 8.224], [0.307, 8.926, 6.227], [2.952, 1.602, 7.701], [9.31, 2.444, 16.179], [9.347, 8.926, 11.55], [7.395, 2.849, 14.483], [9.124, 5.746, 16.621], [5.263, 8.869, 7.869], [10.055, 2.814, 11.146], [9.286, 0.147, 11.484], [6.665, 4.502, 9.017], [3.805, 8.15, 11.616], [1.81, 2.932, 9.441], [0.81, 10.486, 6.33], [10.17, 1.489, 12.08], [8.231, 9.89, 6.464], [0.499, 7.596, 13.75], [6.614, 8.22, 11.298], [2.846, 4.264, 12.44], [9.615, 1.92, 13.523], [0.596, 0.721, 8.716], [8.871, 5.856, 15.004], [0.728, 5.233, 11.317], [3.448, 6.298, 5.855], [4.139, 8.991, 5.565], [6.54, 9.559, 10.468], [2.689, 0.514, 11.744], [7.319, 2.358, 10.523], [2.056, 1.378, 9.034], [0.122, 8.391, 12.364], [9.405, 8.412, 10.015], [9.4, 4.464, 14.317], [6.706, 6.865, 10.37], [5.294, 8.014, 12.252], [10.06, 4.369, 10.609], [3.675, 1.71, 12.186], [1.498, 8.148, 5.436], [10.365, 4.466, 9.023], [9.056, 2.909, 14.679], [6.758, 9.815, 5.805], [2.825, 8.132, 7.646], [6.144, 3.235, 9.943], [8.307, 6.558, 8.316], [2.994, 7.885, 6.039], [3.966, 8.218, 10.018], [2.776, 0.476, 10.124], [4.093, 3.261, 12.324], [8.932, 0.849, 6.855], [7.988, 8.351, 12.221], [9.318, 9.075, 5.537], [3.603, 5.219, 7.116], [0.397, 2.699, 7.108], [4.455, 2.186, 7.503], [5.073, 0.924, 6.666], [5.119, 3.712, 11.163], [2.902, 6.835, 11.822], [5.297, 2.321, 8.902], [10.45, 8.149, 7.645], [1.056, 3.74, 8.216], [3.126, 9.523, 12.206], [9.045, 8.014, 8.474], [8.076, 9.159, 7.897], [2.077, 5.657, 24.505], [0.013, 0.116, 15.472], [9.073, 5.657, 24.501], [9.129, 8.409, 19.268], [5.594, 7.083, 20.567], [3.81, 5.87, 20.411], [3.7, 4.497, 18.892], [7.424, 0.548, 20.447], [9.066, 2.847, 24.561], [2.072, 0.406, 24.511], [0.324, 1.698, 24.139], [0.328, 0.445, 22.555], [7.013, 6.227, 17.023], [9.08, 9.536, 23.041], [9.078, 0.408, 24.512], [0.323, 3.171, 22.752], [3.825, 6.947, 24.137], [9.765, 1.194, 18.352], [4.001, 6.996, 18.561], [5.574, 8.097, 24.564], [7.382, 5.833, 20.446], [5.57, 0.406, 24.497], [2.06, 8.282, 18.707], [7.333, 0.439, 22.554], [2.076, 4.284, 23.033], [9.094, 6.988, 20.793], [2.066, 4.55, 20.928], [3.842, 9.48, 19.017], [5.59, 3.473, 18.788], [7.15, 2.116, 19.195], [9.07, 4.282, 23.035], [7.311, 5.693, 22.555], [0.323, 5.782, 20.431], [3.668, 0.468, 20.399], [9.215, 1.812, 20.713], [5.568, 4.286, 23.037], [2.077, 2.849, 24.562], [0.424, 9.373, 19.267], [2.075, 8.099, 24.563], [7.599, 0.282, 16.051], [2.06, 9.837, 21.012], [4.532, 2.002, 19.543], [7.329, 8.417, 22.752], [5.46, 2.508, 16.704], [5.57, 5.654, 24.515], [9.024, 9.758, 20.9], [3.813, 0.437, 22.55], [9.014, 4.456, 20.855], [5.576, 9.528, 23.034], [5.568, 2.847, 24.562], [2.108, 7.018, 20.375], [3.826, 8.413, 22.744], [5.405, 5.093, 17.298], [3.82, 1.697, 24.131], [9.009, 3.097, 19.192], [3.822, 3.161, 22.736], [5.654, 4.486, 20.715], [7.324, 6.946, 24.139], [0.328, 8.417, 22.742], [0.329, 5.694, 22.55], [7.318, 3.167, 22.742], [0.361, 0.499, 20.409], [0.328, 6.95, 24.133], [2.077, 9.535, 23.035], [3.829, 5.69, 22.553], [5.625, 8.454, 19.052], [5.587, 10.039, 20.865], [1.903, 1.632, 19.899], [7.32, 1.7, 24.133], [9.08, 8.097, 24.564], [3.912, 5.99, 15.412], [7.511, 4.571, 18.701], [2.592, 0.985, 14.922], [9.62, 7.182, 14.463], [1.17, 0.904, 12.162], [7.277, 6.082, 15.024], [0.109, 6.958, 18.761], [2.021, 7.002, 17.103], [2.094, 3.417, 19.222], [3.449, 5.706, 17.03], [7.589, 0.554, 10.313], [7.494, 7.112, 18.837], [6.095, 8.042, 17.024], [2.147, 4.462, 16.912], [1.466, 8.594, 14.537], [0.444, 5.59, 17.334], [9.293, 0.331, 16.697], [4.76, 3.31, 13.851], [0.24, 4.253, 18.913], [7.317, 9.65, 19.03], [5.554, 0.634, 14.498], [5.763, 2.283, 14.975], [9.263, 9.126, 17.298], [4.014, 9.266, 15.606], [5.975, 9.524, 15.731], [2.364, 9.892, 15.543]]}, "structure_after_r2SCAN": {"cell_angstrom": [10.5, 10.5, 30.0], "elements": "Si Si O O O Si O Si Si O O Si O O Si O O O O O O Si O O Si Si Si Si O O O Si O O O O Si O Si O O O O O Si O O O Si O O Si O Si O O Si O O O Si O Si O O O O O Si O Si O O O O Hf O Hf O Hf O O Hf O Hf Hf O O Hf O O O Hf O Hf O Hf O O O Hf O Hf O Hf Hf O Hf O O O O O O O O O O O O Hf O O O O Hf Hf O O Hf O O O Hf Hf Hf O Hf O O Hf O O O O O O O O O Mg W Mg O O O O Mg W O O O O W O O Mg W", "tags": "011011000100011110110110101111011001110111111100100100111010000011000100212111112222122221121212211111221112212111212121221212121222212221112211111111111111111111111111", "positions_angstrom": [[5.265, 9.789, 6.491], [7.584, 5.744, 9.576], [1.264, 6.131, 13.624], [4.364, 3.748, 6.896], [8.639, 5.133, 10.687], [1.966, 5.544, 12.3], [2.082, 4.79, 7.547], [4.171, 7.804, 8.505], [0.012, 1.104, 7.218], [1.931, 9.762, 17.328], [4.382, 6.175, 8.224], [0.307, 8.926, 6.227], [2.952, 1.602, 7.701], [9.3, 2.327, 16.199], [9.329, 8.894, 11.56], [7.411, 2.699, 14.472], [9.135, 5.671, 16.654], [5.263, 8.869, 7.869], [10.027, 2.77, 11.131], [9.27, 0.115, 11.512], [6.665, 4.502, 9.017], [3.786, 8.093, 11.615], [1.812, 2.93, 9.441], [0.81, 10.486, 6.33], [10.18, 1.453, 12.077], [8.231, 9.89, 6.464], [0.468, 7.536, 13.763], [6.592, 8.192, 11.31], [2.828, 4.2, 12.514], [9.669, 1.866, 13.537], [0.596, 0.721, 8.716], [8.862, 5.767, 15.043], [0.733, 5.161, 11.33], [3.448, 6.298, 5.855], [4.139, 8.991, 5.565], [6.492, 9.545, 10.504], [2.695, 0.47, 11.721], [7.276, 2.374, 10.573], [2.056, 1.378, 9.034], [0.091, 8.338, 12.382], [9.396, 8.397, 10.021], [9.39, 4.373, 14.363], [6.707, 6.852, 10.371], [5.271, 7.955, 12.256], [10.051, 4.333, 10.608], [3.679, 1.659, 12.188], [1.498, 8.148, 5.436], [10.365, 4.466, 9.023], [9.063, 2.811, 14.704], [6.758, 9.815, 5.805], [2.825, 8.132, 7.646], [6.118, 3.248, 9.954], [8.307, 6.558, 8.316], [2.994, 7.885, 6.039], [3.949, 8.193, 10.018], [2.792, 0.464, 10.103], [4.085, 3.214, 12.348], [8.932, 0.849, 6.855], [7.965, 8.33, 12.229], [9.318, 9.075, 5.537], [3.603, 5.219, 7.116], [0.397, 2.699, 7.108], [4.455, 2.186, 7.503], [5.073, 0.924, 6.666], [5.065, 3.704, 11.158], [2.893, 6.769, 11.806], [5.297, 2.321, 8.902], [10.45, 8.149, 7.645], [1.056, 3.74, 8.216], [3.102, 9.472, 12.188], [9.045, 8.014, 8.474], [8.076, 9.159, 7.897], [2.071, 5.509, 24.551], [-0.006, -0.002, 15.504], [9.066, 5.509, 24.548], [9.12, 8.263, 19.311], [5.59, 6.936, 20.632], [3.803, 5.717, 20.46], [3.691, 4.347, 18.944], [7.42, 0.401, 20.496], [9.059, 2.7, 24.607], [2.065, 0.259, 24.557], [0.317, 1.551, 24.185], [0.321, 0.297, 22.601], [7.0, 6.098, 17.065], [9.073, 9.388, 23.088], [9.071, 0.26, 24.559], [0.316, 3.023, 22.799], [3.818, 6.799, 24.183], [9.743, 1.074, 18.387], [4.015, 6.849, 18.62], [5.568, 7.949, 24.61], [7.375, 5.689, 20.494], [5.564, 0.258, 24.544], [2.058, 8.171, 18.779], [7.326, 0.292, 22.601], [2.069, 4.136, 23.08], [9.082, 6.845, 20.842], [2.056, 4.399, 20.97], [3.839, 9.338, 19.071], [5.582, 3.332, 18.828], [7.138, 1.989, 19.274], [9.064, 4.134, 23.081], [7.304, 5.545, 22.601], [0.316, 5.637, 20.476], [3.664, 0.328, 20.447], [9.215, 1.666, 20.765], [5.561, 4.139, 23.084], [2.071, 2.701, 24.608], [0.41, 9.237, 19.307], [2.068, 7.951, 24.609], [7.583, 0.155, 16.081], [2.058, 9.678, 21.046], [4.527, 1.839, 19.549], [7.323, 8.269, 22.798], [5.475, 2.379, 16.699], [5.564, 5.507, 24.562], [9.019, 9.612, 20.943], [3.806, 0.29, 22.596], [9.003, 4.308, 20.903], [5.569, 9.38, 23.08], [5.561, 2.699, 24.608], [2.102, 6.868, 20.415], [3.819, 8.266, 22.79], [5.392, 4.962, 17.343], [3.813, 1.55, 24.177], [8.996, 2.958, 19.248], [3.815, 3.013, 22.782], [5.645, 4.333, 20.752], [7.318, 6.798, 24.185], [0.321, 8.269, 22.788], [0.323, 5.546, 22.596], [7.311, 3.019, 22.789], [0.354, 0.357, 20.46], [0.321, 6.803, 24.179], [2.07, 9.387, 23.082], [3.822, 5.542, 22.599], [5.624, 8.308, 19.121], [5.581, 9.885, 20.912], [1.899, 1.485, 19.961], [7.314, 1.553, 24.179], [9.073, 7.949, 24.611], [3.899, 5.899, 15.456], [7.507, 4.437, 18.73], [2.592, 0.894, 15.008], [9.594, 7.095, 14.473], [1.176, 0.866, 12.126], [7.264, 5.965, 15.068], [0.093, 6.813, 18.816], [2.032, 6.889, 17.178], [2.076, 3.266, 19.253], [3.453, 5.59, 17.071], [7.526, 0.561, 10.448], [7.47, 6.976, 18.891], [6.085, 7.91, 17.068], [2.158, 4.343, 16.94], [1.44, 8.522, 14.561], [0.448, 5.469, 17.382], [9.279, 0.214, 16.731], [4.794, 3.216, 13.854], [0.231, 4.111, 18.954], [7.311, 9.516, 19.077], [5.557, 0.501, 14.489], [5.773, 2.149, 14.971], [9.263, 9.017, 17.348], [4.003, 9.152, 15.63], [5.969, 9.402, 15.774], [2.356, 9.788, 15.596]]}, "run_times": ["melt and quench of 2 cells with the learned potential PET-MAD, 64 runs (168 atoms): 2,163 to 6,279 s each on 4 vCPUs (AMD EPYC, Intel Xeon).", "r²SCAN relaxation, 128 runs (168 atoms): 108 to 1,215 s each on 16 vCPUs (AMD EPYC, Intel Xeon).", "HSE06 single point, 4 runs (168 atoms): 489 to 774 s each on 16 vCPUs (AMD EPYC)."]}